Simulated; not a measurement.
{"formula": "Pd2Ag", "space_group": "C2/m", "property": "orbital make-up of the electronic states", "method": {"name": "r²SCAN, with Löwdin's projections of the states", "program": "our DFT code", "known_error": "In our tests on 61 crystals, our DFT code and VASP agreed within 0.05 eV on a centre and 1 point on a share nine times in ten, but another choice of orbitals often changes a share by 10 to 60% of itself, and typically moves a centre by 0.1 eV, or by 0.3 for an early metal's d and 0.7 for a metal's p."}, "notes": ["Our DFT code projects the states on free atoms' orbitals, made orthogonal by Löwdin's method, and our own script averages over energy, so counts and shares are approximate.", "A shell's centre is the mean energy of the middle 80% of its filled states, over all its element's atoms, and its marks are the means around their 10% and 90% points. Its count includes its share of the bonds, so a formally empty shell has one too.", "Energies are from the Fermi level, and states are counted down to −12 eV. A shell may have gaps between its marks, so its centre is a mean and needn't be a level. Weight in a distant band can pull a mark far out, and the centre too.", "Densities of states are of both spins, and are converged to about 5%, except beside narrow peaks and in dips. Those at the Fermi level are averaged over about 0.1 eV, so beside a steep edge they take in its tail.", "The rest of the states lies in shells that aren't named, such as most elements' outer s, or in no orbital, as between the atoms. Most metals' empty p shells aren't projected on, so their neighbours' counts and shares take in part of that weight."], "caution": "The crystal's structure or ground state is in some doubt; see the notes after the results.", "values": {"filled_shells": {"Pd 4d": {"electrons_per_atom": 9.4, "centre_eV": -2.1, "lower_mark_eV": -4.3, "upper_mark_eV": -0.4}, "Ag 4d": {"electrons_per_atom": 9.8, "centre_eV": -4.15, "lower_mark_eV": -5.3, "upper_mark_eV": -2.0}}, "states_at_the_fermi_level_per_eV_per_atom": 0.95, "mean_states_per_eV_per_atom_in_ranges_from_the_fermi_level": {"−1.5 to 0 eV": 1.76, "−0.3 to 0 eV": 1.58, "0 to 0.3 eV": 0.57, "0 to 1.5 eV": 0.31}, "shares_at_the_fermi_level_percent": {"Pd 4d": 87, "Ag 4d": 3, "the rest": 10}, "states_at_the_fermi_level_per_eV_per_atom_of_its_element": {"Pd 4d": 1.24, "Ag 4d": 0.087}}, "structure": {"cell": {"a": 10.473, "b": 2.77, "c": 6.727, "beta": 105.3}, "sites": [["Pd", "4i", 0.1398, 0, 0.0236], ["Pd", "4i", 0.1998, 0, 0.6433], ["Ag", "4i", 0.4719, 0, 0.693]], "relaxed_in": "r²SCAN", "starting_structure": "a calculated one from the Alexandria database"}, "ground_state": {"method": "r²SCAN", "program": "our DFT code", "energy_above_hull_meV_per_atom": 30, "magnetic_order": "none"}, "notes_on_the_results": {"notes": ["Within 1.5 eV of the Fermi level the density of states, per eV and atom and averaged over about 0.1 eV, is highest (2.22) at −0.35 eV. Within 1.5 eV of the Fermi level it is lowest (0.24) at +0.80 eV.", "The remaining notes are on the crystal's structure and ground state.", "Another structure of this formula, one from Alexandria in space group I4/mmm, lies 18 meV per atom below the crystal."]}, "run_times": {"this_property": ["Our DFT code, r²SCAN single point with density of states (6 atoms, 1,014 k-points, 5,760-point k-mesh for the density of states): 27 s on 16 vCPUs (AMD EPYC)."]}}